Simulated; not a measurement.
{"what": "the N 1s, Si 2p and C 1s XPS lines at a defect", "defect": "a dangling bond on C, backed by three Si", "passivant": "N in place of the C", "place": "0.9 Å into the 4H-SiC from interface 2, the C face, (000-1), of 4H-SiC under SiO₂", "stack": "SiO₂ on the polar faces of 4H-SiC", "series": ["XPS lines: one dangling bond's passivants (at H187, a dangling bond on C, backed by three Si) in a stack of SiO₂ on the polar faces of 4H-SiC, by the passivant", "XPS lines: N in place of the C on the dangling bonds in a stack of SiO₂ on the polar faces of 4H-SiC"], "model": "The clean cell has 282 atoms and is 11.1 × 11.1 Å in the plane. It repeats 15 Å of 4H-SiC and 11 Å of amorphous SiO₂, with no vacuum. In the plane the 4H-SiC has r²SCAN's lattice constant (a = 3.078 Å). The film is one small, fully bonded network of about 2.2 g/cm³, which stands in for the glass. Interface 1 has 11 Si–O bonds to the film, with one C adatom on three Si. Interface 2 has eight C–Si and three C–O bonds to the film. The cell is one of 48 networks that were annealed by switching bonds under a model of springs, with eight H atoms on chosen sorts of site. The learned potential PET-MAD relaxed the lowest, and r²SCAN chose among eight for a low energy, a clean gap, a small field in the channel and a usual density. The cell was aged until 47 anneals and pushes with PET-MAD proposed nothing that r²SCAN put 0.01 eV lower. r²SCAN then relaxed its atoms and its period. A real interface has many local structures, and this is only one.", "method": "XPS binding energies by ΔSCF in VASP 6.6.1, with plane waves to 420 eV and PAW potentials, in the screened hybrid HSE06, the meta-GGA r²SCAN and the GGA PBEsol, each self-consistent. A binding energy is the total energy with one core electron taken from one atom, less the ground state's, with the atoms held. The valence electrons relax about the hole. The hole is spherical and has no spin, and the other core electrons are frozen, so there are no multiplets, spin–orbit splittings, satellites or widths. The structures were relaxed beforehand in our DFT code's HSE06. The runs have the one k-point (¼, ¼, ¼). The electron leaves the cell, and the hole's periodic images are removed by this study's own solution of Komsa and Pasquarello's model, with the layers' calculated optical permittivities. That leaves a lone hole at its nearest interface, with the thick layer on each side going on for ever, and with any layer of under 8.5 Å between them as it is. No layer has free carriers. The defect has the lowest form that a search found near its site, from starts that were built by rule or proposed by learned potentials. It's named as it was built, and its bonds show what it became. Only a few of the added and near atoms have a hole. Most near ones were picked for a bond to an added atom or for the largest change of their potential in our DFT code, so they aren't typical. Each charge has the spin that a search for lower electronic states found in our DFT code, and keeps it with the hole. Of the charges that stayed at the defect, those given are up to three that HSE06 has lowest as the Fermi level crosses the gap of 4H-SiC, with the one at its top, and the neutral one of a bare O vacancy. None under −4 was tried, and those over +4 only for some impurities and added protons. The defect's own images are removed by that model too, with static permittivities, and its cell is lined up with the clean stack at the far atoms. The PAW files are C, H, N, O and Si_GW. VASP's warning from BRMIX comes once, as a charged cell's run starts from neutral atoms' densities, and is harmless there. Where mixing didn't settle, a run went on by direct minimisation, and any error from FEXCP is that first try's.", "known_errors": "Against measurements, this study's HSE06 values (r²SCAN's at metals) were off on average by 0.32 eV (28.4%) in 55 shifts of atoms at interfaces or defects (with the right sign in 50 of the 51 of 0.3 eV or more), 0.33 eV (12.1%) in 16 shifts between layers (with the right sign in 16 of the 16 of 0.3 eV or more) and 0.42 eV (42% of a typical shift of 1 eV) in 38 lines counted from another element's or from a metal's Fermi level. Our marks are 25% with nine right signs in ten for each of the first two groups, and 0.5 eV for the third. By those, the first misses. Without GeO₂'s values, whose miss led us to change Ge's PAW file, the first group was 0.29 eV (26.6%) off, and the first misses. 49 more measured values have no calculated one. A measured peak's assignment to a bonding is itself often inferred, and some were measured on another shell, as Ga's and Ge's 3d. Of the shifts in the first two groups, Si's 36 were 0.20 eV (10.8%) off. As a test of the frozen core, HSE06's shifts between gas molecules were set against all-electron ΔSCF in PySCF: N 1s was, on average over 5 shifts, 0.07 eV (2%) off; Si 2p was, on average over 5 shifts, 0.26 eV (12%) too large; C 1s was, on average over 6 shifts, 0.09 eV (2%) off, mostly too large. In r²SCAN, a cell of twice the area moved six shifts in three clean stacks by up to 0.04 eV (4% of a shift of 1 eV), and a 4 × 4 mesh of k-points by up to 0.01. A shift between two layers includes this model's interface dipole. Its error can only be judged from the band offsets, which have the functional's own error too. In our DFT code's HSE06 its barrier for holes from 4H-SiC into amorphous SiO₂, at its (0001) face, is 0.64 eV (23%) under the median of 4 laboratories' measurements, which span 1.1 eV. Over this study's defects the size checks average 0.02, 0.03 and 0.07 eV at charges 0, ±1 and ±2 (about 9, 3 and 6% of the initial-state changes), though far-reaching forms have none. At ±3 and ±4, where few have one, the correction for the defect's images averages 0.4 eV (25%). No higher charge has one, so those are the least sure. ", "conventions": "A shift is positive where the binding energy is higher, and counts from a layer's mean line in the clean stack: Si 2p and C 1s from that of the 4H-SiC. A mean line is that of the layer's regular inner atoms, with their mean initial state and the mean screening of up to three of them. A shift's initial-state part is that of the core's Kohn–Sham level in the ground state, and its final-state part is the rest, which comes from how the hole is screened. Each binding energy is calculated as a difference from the same line in a gas, and put on an absolute scale by the measured N 1s at 405.56 eV in NH₃ (as given in Huang, J. Chem. Theory Comput., 20, 7990, 2024), Si 2p at 107.3 eV in SiH₄ (as given in Ozaki, arXiv:1607.05544, 2016) and C 1s at 290.91 eV in CH₄ (as given in Huang, J. Chem. Theory Comput., 20, 7990, 2024). A shift uses no measured value. The valence edge of 4H-SiC is its bulk's, at the layer's middle in the clean stack, in each functional's own bands, and a crystal's includes spin–orbit coupling. Its distance from this cell's last filled level is our DFT code's, with r²SCAN's for PBEsol. A measurement from the Fermi level is higher by that level's height over the edge. An IAO charge is an atom's charge in our DFT code's intrinsic atomic orbitals, in HSE06, without the hole. Atoms keep their numbers in the clean stack. A depth counts from the plane that divides two layers, which an interface's own atoms can lie on either side of. Interface 1 is the Si face, (0001), of 4H-SiC under SiO₂. Interface 2 is the C face, (000-1), of 4H-SiC under SiO₂. Added atoms follow the last. A change is an atom's binding energy with the defect, less its own in the clean stack. Places in Å count from the defect's centre, with z across the layers.", "mean_lines_of_the_clean_stack": [{"line": "Si 2p", "layer": "4H-SiC", "inner_atoms": 60, "of_which_a_hole_counts_in_the_mean": 1, "shift_eV": "the zero", "Si 2p binding energy from the valence edge of 4H-SiC, eV": {"HSE06": 99.22, "r²SCAN": 99.57, "PBEsol": 99.78}, "standard_deviation_of_their_initial_state_shifts_in_PBEsol_eV": 0.14, "slope_of_the_layer's_initial_state_shifts_along_z_in_PBEsol_eV_per_nm": -0.16, "part of the line that is screening by the other layers, in the continuum model, eV": 0.04}, {"line": "C 1s", "layer": "4H-SiC", "inner_atoms": 60, "of_which_a_hole_counts_in_the_mean": 1, "shift_eV": "the zero", "C 1s binding energy from the valence edge of 4H-SiC, eV": {"HSE06": 281.51, "r²SCAN": 281.81, "PBEsol": 282.26}, "standard_deviation_of_their_initial_state_shifts_in_PBEsol_eV": 0.1, "slope_of_the_layer's_initial_state_shifts_along_z_in_PBEsol_eV_per_nm": -0.16, "part of the line that is screening by the other layers, in the continuum model, eV": 0.04}, {"line": "Si 2p", "layer": "amorphous SiO₂", "inner_atoms": 13, "of_which_a_hole_counts_in_the_mean": 3, "shift_eV": {"HSE06": 2.51, "r²SCAN": 2.57, "PBEsol": 2.38}, "Si 2p binding energy from the valence edge of 4H-SiC, eV": {"HSE06": 101.73, "r²SCAN": 102.15, "PBEsol": 102.16}, "standard_deviation_of_their_initial_state_shifts_in_PBEsol_eV": 0.21, "slope_of_the_layer's_initial_state_shifts_along_z_in_PBEsol_eV_per_nm": 0.25, "part of the line that is screening by the other layers, in the continuum model, eV": -0.19}], "the_same_atoms_in_the_clean_stack": [{"atom": "Si19", "place": "1.2 Å into the 4H-SiC from interface 2", "bonds_angstrom": {"C2": 1.876, "C5": 1.91, "C34": 1.926, "C7": 1.933}, "iao_charge": 1.05, "Si 2p shift, eV": {"HSE06": 0.32, "r²SCAN": 0.3, "PBEsol": 0.3}, "parts_of_PBEsol's_shift_eV": {"initial_state": 0.2, "final_state": 0.1}}, {"atom": "C7", "place": "0.5 Å into the 4H-SiC from interface 2", "bonds_angstrom": {"Si20": 1.907, "Si23": 1.918, "Si19": 1.933, "Si195": 1.937}, "iao_charge": -1.07, "C 1s shift, eV": {"HSE06": 0.59, "r²SCAN": 0.57, "PBEsol": 0.55}, "parts_of_PBEsol's_shift_eV": {"initial_state": 0.46, "final_state": 0.09}}], "with_the_defect": [{"charge": "0", "net_spin_moment_mu_B": 0, "Fermi levels at which our DFT code's HSE06 has it lowest of the charges that stayed at the defect, in eV over the valence edge of 4H-SiC where that layer comes nearest, in a gap of 3.13 eV": [0.0, 3.13], "place": "0.9 Å into the 4H-SiC from interface 2", "new_bonds_angstrom": {"Si16–N283": 1.78, "Si17–N283": 1.77, "Si19–N283": 1.78}, "atoms_with_a_hole": [{"atom": "N283", "which": "added", "place": "0.9 Å into the 4H-SiC from interface 2", "bonds_angstrom": {"Si17": 1.766, "Si16": 1.777, "Si19": 1.783}, "bond_angles_degrees": [112, 115, 116], "iao_charge": -1.04, "N 1s binding energy from the valence edge of 4H-SiC, eV": {"HSE06": 396.03, "r²SCAN": 396.41, "PBEsol": 396.73}}, {"atom": "Si19", "which": "bonded to the added N", "place": "1.3 Å into the 4H-SiC from interface 2", "bonds_angstrom": {"N283": 1.783, "C5": 1.911, "C34": 1.924, "C7": 1.939}, "iao_charge": 1.15, "Si 2p shift, eV": {"HSE06": 0.78, "r²SCAN": 0.77, "PBEsol": 0.72}, "parts_of_PBEsol's_shift_eV": {"initial_state": 0.58, "final_state": 0.14}, "change_eV": {"HSE06": 0.46, "r²SCAN": 0.46, "PBEsol": 0.42}, "parts_of_PBEsol's_change_eV": {"initial_state": 0.38, "final_state": 0.04}}, {"atom": "C7", "which": "3.1 Å from the defect's centre", "place": "0.5 Å into the 4H-SiC from interface 2", "bonds_angstrom": {"Si20": 1.906, "Si23": 1.937, "Si19": 1.939, "Si195": 1.941}, "iao_charge": -1.06, "C 1s shift, eV": {"HSE06": 0.69, "r²SCAN": 0.67, "PBEsol": 0.65}, "parts_of_PBEsol's_shift_eV": {"initial_state": 0.57, "final_state": 0.08}, "change_eV": {"HSE06": 0.11, "r²SCAN": 0.1, "PBEsol": 0.1}, "parts_of_PBEsol's_change_eV": {"initial_state": 0.12, "final_state": -0.02}}], "near_atoms_angstrom": {"N283": [0.0, 0.0, 0.0], "Si17": [-1.24, 1.17, 0.46], "Si16": [-0.42, -1.66, 0.47], "Si19": [1.68, 0.51, 0.33], "C34": [1.73, 0.53, 2.25], "C31": [-0.43, -1.7, 2.35], "C32": [-1.27, 1.24, 2.34], "C11": [0.84, -2.86, -0.16], "C13": [-2.94, 0.67, -0.13], "C3": [-0.91, 2.9, -0.2], "C1": [-2.12, -2.24, -0.15], "C5": [3.0, -0.73, -0.27], "C7": [2.14, 2.24, -0.41], "O266": [1.53, -1.39, -2.55], "O256": [-1.17, 2.69, -1.61], "Si48": [0.45, 1.76, 2.9], "Si47": [1.29, -1.19, 2.94]}, "PBEsol's initial-state changes of the near atoms' lines, with no hole, eV": {"Si17 2p": 0.36, "Si16 2p": 0.34, "Si19 2p": 0.38, "C34 1s": -0.05, "C31 1s": -0.05, "C32 1s": -0.02, "C11 1s": 0.09, "C13 1s": 0.1, "C3 1s": 0.11, "C1 1s": 0.12, "C5 1s": 0.09, "C7 1s": 0.12, "O266 1s": -0.05, "O256 1s": -0.03, "Si48 2p": 0.0, "Si47 2p": 0.0}}], "agreement_of_the_functionals_on_the_changes": {"margin": 0.1, "all methods": {"on_each_atom's_sign": {"agree": 1, "disagree": 0, "too_close_to_tell": 1}, "on_each_pair's_order": {"agree": 1, "disagree": 0}}, "r²SCAN against HSE06": {"on_each_atom's_sign": {"agree": 1, "disagree": 0, "too_close_to_tell": 1}, "on_each_pair's_order": {"agree": 1, "disagree": 0}, "mean_difference": -0.005, "mean_absolute_difference_as_percent_of_the_mean_size": 1.8, "mean_absolute_difference_in_changes_between_atoms_as_percent_of_their_mean_size": 2.9}, "PBEsol against HSE06": {"on_each_atom's_sign": {"agree": 1, "disagree": 0, "too_close_to_tell": 1}, "on_each_pair's_order": {"agree": 1, "disagree": 0}, "mean_difference": -0.025, "mean_absolute_difference_as_percent_of_the_mean_size": 8.8, "mean_absolute_difference_in_changes_between_atoms_as_percent_of_their_mean_size": 8.6}}, "median minutes for one hole on 32 CPUs, with each functional starting from the last one's orbitals": {"PBEsol": 2.8, "r²SCAN": 3.4, "HSE06": 17.6}, "run_times": ["single points of the ground state in VASP, in PBEsol, then r²SCAN, then HSE06, 2 runs (281 to 282 atoms): 1,246 to 1,870 s each on 32 vCPUs (Intel Xeon).", "single points with a core hole in VASP, in PBEsol, then r²SCAN, then HSE06, 10 runs (281 to 282 atoms): 1,080 to 1,884 s each on 32 vCPUs (AMD EPYC, Intel Xeon)."]}